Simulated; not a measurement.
{"formula": "Nd(NO3)3·6H2O", "space_group": "P-1", "property": "effective masses", "method": {"name": "r²SCAN+rVV10 without spin–orbit coupling or phonons, as the bare bands' conductivity masses, averaged over each edge's carriers at 300 K", "program": "Our DFT code and BoltzTraP2 26.3.1"}, "notes": ["A carrier's mass is the harmonic mean over directions.", "The distance to the next band is the least at one k-point, among the states within 0.1 eV of the edge.", "A density-of-states mass gives the effective density of states at 300 K, and can lie under the conductivity mass where a band isn't parabolic.", "Real 4f levels, which are left out, can lie within the gap, and then take the place of a band edge.", "Values are capped at 50 mₑ. A heavier mass is only rough, and the interpolation's noise can make it far too light.", "Coordinates of k are in the reciprocal axes of the conventional cell.", "The remaining notes are on the crystal's structure and ground state.", "Nd is calculated as trivalent, with its 4f electrons held in the core, so their moment and levels are left out. Its PAW file is pslibrary's, regenerated with an added f projector that was set by agreement with VASP.", "The gap in r²SCAN+rVV10 is usually too narrow, but the 4f levels that are left out, above all Pr's and Tb's, can really lie inside a wide gap, and make the real one narrower still."], "caution": "The crystal's structure or ground state is in some doubt; see the notes after the results.", "structure": {"cell": {"a": 6.555, "b": 8.952, "c": 11.543, "alpha": 69.17, "beta": 88.24, "gamma": 70.55}, "sites": [["N", "2i", 0.0653, 0.1635, 0.0059], ["N", "2i", 0.0734, 0.1667, 0.6747], ["N", "2i", 0.1804, 0.2688, 0.3151], ["H", "2i", 0.2016, 0.5341, 0.9909], ["H", "2i", 0.2196, 0.5303, 0.4843], ["H", "2i", 0.2411, 0.841, 0.4376], ["H", "2i", 0.2747, 0.8329, 0.8815], ["H", "2i", 0.3017, 0.749, 0.2124], ["H", "2i", 0.3667, 0.8937, 0.1131], ["H", "2i", 0.382, 0.6791, 0.633], ["H", "2i", 0.395, 0.6628, 0.7746], ["H", "2i", 0.3945, 0.3594, 0.0269], ["H", "2i", 0.4212, 0.8966, 0.473], ["H", "2i", 0.4131, 0.3564, 0.5444], ["H", "2i", 0.4571, 0.8707, 0.7993], ["Nd", "2i", 0.1956, 0.4034, 0.7742], ["O", "2i", -0.004, 0.9272, 0.9024], ["O", "2i", 0.0309, 0.0739, 0.6302], ["O", "2i", 0.0641, 0.6933, 0.065], ["O", "2i", 0.0733, 0.6966, 0.324], ["O", "2i", 0.0896, 0.3398, 0.3894], ["O", "2i", 0.1018, 0.3401, 0.2022], ["O", "2i", 0.2604, 0.1336, 0.7216], ["O", "2i", 0.2577, 0.1161, 0.9791], ["O", "2i", 0.2842, 0.4479, 0.9587], ["O", "2i", 0.2992, 0.4472, 0.5629], ["O", "2i", 0.3402, 0.1372, 0.3501], ["O", "2i", 0.3878, 0.6018, 0.7196], ["O", "2i", 0.3848, 0.7967, 0.4837], ["O", "2i", 0.4189, 0.7792, 0.8599], ["O", "2i", 0.4237, 0.7781, 0.174]], "relaxed_in": "r²SCAN+rVV10", "starting_structure": "a calculated one from the Materials Project"}, "values": {"electron_mass_mₑ": 23, "electron_masses_by_direction_mₑ": {"at 8° from a": 13, "at 12° from the normal to the ac plane": 34, "at 10° from c": 41}, "electron_density_of_states_mass_mₑ": 9.5, "effective_density_of_conduction_states_at_300_K_per_cm3": 7.3e+20, "conduction_bottom_at": "zone-boundary point k = (0, 0.5, 0)", "distance_to_the_next_conduction_band_eV": 0.03, "hole_mass_mₑ": 45, "hole_masses_by_direction_mₑ": {"at 3° from [1−10]": 17, "at 12° from [11−1]": "over 50", "at 4° from [101]": "over 50"}, "hole_density_of_states_mass_mₑ": 17, "effective_density_of_valence_states_at_300_K_per_cm3": 1.8e+21, "valence_top_at": "zone-boundary point k = (0, 0.5, 0)", "distance_to_the_next_valence_band_eV": 0.0}, "ground_state": {"method": "r²SCAN+rVV10", "program": "our DFT code", "energy_above_hull_meV_per_atom": 0, "magnetic_order_without_4f_moments": "none"}, "notes_on_the_results": {"notes": ["Holes, whose edge lies at the zone-boundary point k = (0, 0.5, 0): 17.0 mₑ at 3° from [1−10], 210 at 12° from [11−1] and 340 at 4° from [101], with a harmonic mean of 45.3. Their density-of-states mass, with all bands and valleys, is 17.3 mₑ. At the edge's own wavevector, the next band lies 0.03 eV lower. Among the states within 0.1 eV of the edge, that vertical distance falls to zero.", "The remaining notes are on the crystal's structure and ground state.", "Learned potentials relaxed some other structures of this formula and put them higher, and DFT didn't calculate them, so one may still be lower."], "on_the_method": {"known_error": "We have no test on crystals of molecules or on bands as narrow as its electrons' and holes', whose masses depend strongly on the functional, and whose real carriers often hop as small polarons."}}, "run_times": {"this_property": ["Our DFT code, r²SCAN+rVV10 single point with band energies, 4 runs (62 atoms, 18 k-points): from 13 s (bands at 31 k-points) to 42 s (bands at 320 k-points) on 16 vCPUs, summing to 2.1 min.", "BoltzTraP2, band interpolation and Boltzmann transport (62 atoms, 8 bands, 68 irreducible k-points): 4 s on 4 vCPUs (AMD EPYC).", "Together these used 34 vCPU-minutes."]}}